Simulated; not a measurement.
{"formula": "Tl2CaF4", "space_group": "I4/mmm", "property": "effective masses", "method": {"name": "r²SCAN without spin–orbit coupling or phonons, as the bare bands' conductivity masses, averaged over each edge's carriers at 300 K", "program": "The DFT code and BoltzTraP2 26.3.1", "known_error": "Without spin–orbit coupling, masses in compounds of Tl, Pb, Bi, Po or At can be far off, and in our tests on two lead chalcogenides were about four times the measured ones or more."}, "notes": ["A carrier's mass is the harmonic mean over directions.", "The distance to the next band is the least at one k-point, among the states within 0.1 eV of the edge.", "Spin–orbit coupling on its heavy atoms can change the masses markedly.", "Coordinates of k are in the reciprocal axes of the conventional cell.", "The remaining notes are on the crystal's structure and ground state.", "Without spin–orbit coupling, the gap in r²SCAN of a halide of Tl or Pb is typically about 10% too narrow.", "With spin–orbit coupling a gap in r²SCAN is usually too narrow, so it needn't be nearer the real one than the gap without."], "values": {"electron_mass_mₑ": 0.56, "electron_masses_by_direction_mₑ": {"in the ab plane": 0.46, "along c": 1.0}, "electron_density_of_states_mass_mₑ": 1.5, "effective_density_of_conduction_states_at_300_K_per_cm3": 4.7e+19, "conduction_bottom_at": "near k = (0.53, 0, 0.08)", "distance_to_the_next_conduction_band_eV": 0.48, "hole_mass_mₑ": 2.6, "hole_masses_by_direction_mₑ": {"in the ab plane": 2.3, "along c": 3.6}, "hole_density_of_states_mass_mₑ": 7.1, "effective_density_of_valence_states_at_300_K_per_cm3": 4.7e+20, "valence_top_at": "near k = (0.41, 0, 0)", "distance_to_the_next_valence_band_eV": 0.0}, "structure": {"cell": {"a": 4.421, "c": 13.791}, "sites": [["Tl", "4e", 0, 0, 0.3491], ["Ca", "2a", 0, 0, 0], ["F", "4c", 0, 0.5, 0], ["F", "4e", 0, 0, 0.1634]], "relaxed_in": "r²SCAN", "starting_structure": "a calculated one from the Open Quantum Materials Database"}, "ground_state": {"method": "r²SCAN", "program": "dft", "energy_above_hull_meV_per_atom": 61, "magnetic_order": "none"}, "run_times": {"this_property": ["r²SCAN single point with band energies, 5 runs (7 atoms, 75 k-points): from 5 s (bands at 1 k-point) to 18 s (bands at 236 k-points) on 4 vCPUs (Intel Xeon), summing to 58 s.", "r²SCAN single point with band energies, 2 runs (7 atoms, 75 k-points, bands at 320 k-points): 6 to 10 s each on 16 vCPUs (Intel Xeon).", "BoltzTraP2, band interpolation and Boltzmann transport (7 atoms, 3 bands, 579 irreducible k-points): 19 s on 4 vCPUs (AMD EPYC).", "Together these used 9.4 vCPU-minutes."]}}